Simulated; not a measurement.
{"formula": "BiTeI", "space_group": "P3m1", "property": "relaxed structure and ground state", "method": {"name": "BLYP", "program": "dft", "in_general": "The crystal is relaxed with density functional theory in a plane-wave PAW code, using BLYP, a GGA functional, with spin. DFT starts from a learned potential's guess (PET-MAD or PET-OMat) where that lies near the starting structure, and from the starting structure too where the guess goes far. A few collinear magnetic orders are tried wherever a moment survives, and the relaxation keeps the starting symmetry unless such an order lowers it. All this is at 0 K, for perfectly ordered crystals, without zero-point energy, spin–orbit coupling, a Hubbard U or long-range dispersion forces.", "caveats": ["Spin–orbit coupling, which is left out, may narrow or close this gap. In our tests on 266 insulators with bismuth, pooled over methods from PBE and r²SCAN to hybrids and G₀W₀, it took 0.45 eV off the gap in the median, and up to 1.7.", "It is sometimes given in P3, a subgroup of this structure's P3m1."]}, "caution": "Some of these results are doubtful; see the notes after them.", "structure": {"cell": {"a": 4.564, "c": 11.639}, "sites": [["Bi", "1a", 0, 0, 0], ["Te", "1b", "1/3", "2/3", 0.145], ["I", "1c", "2/3", "1/3", 0.8198]], "relaxed_in": "BLYP", "starting_structure": "a calculated one from the Materials Project", "before_relaxation": {"space_group": "P3m1", "cell": {"a": 4.396, "c": 7.223}, "sites": [["Bi", "1a", 0, 0, 0], ["Te", "1b", "1/3", "2/3", 0.2345], ["I", "1c", "2/3", "1/3", 0.7102]]}}, "values": {"volume_Å3_per_atom": 69.99, "density_g_per_cm3": 3.67, "formation_energy_eV_per_atom": -0.384, "band_gap_eV": 1.4, "least_direct_gap_eV": 1.71, "magnetic_order": "none"}, "notes_on_the_results": {"notes": ["Relaxed BiTeI: space group P3m1, 3 atoms in the primitive cell, 69.99 Å³ per atom, 3.67 g/cm³", "Neighbours: Bi has 3 Te at 3.13 Å and 3 I at 3.37 Å [BiTe₃I₃ octahedron, angles 85 to 94°]. Te has 3 Bi at 3.13 Å. I has 3 Bi at 3.37 Å.", "The strongest bonds, judged by their lengths, form layers.", "DFT ends in this structure from a learned potential's guess, which lay near the starting structure.", "Formation energy: −0.384 eV per atom, from rhombohedral Bi (space group R-3m), trigonal Te (space group P3_121) and solid I₂ (space group Cmce).", "Magnetism: no moments survive from a start with parallel spins.", "Band gap (BLYP): 1.40 eV, indirect, from a point near k = (0.09, 0.09, 0.46) to A. At their nearest, the two edges' k-points lie 0.26 Å⁻¹ apart. The least direct gap is 1.71 eV, at a point near k = (0.02, 0.01, 0.46). Spin–orbit coupling, which is left out, may narrow or close this gap. In our tests on 266 insulators with bismuth, pooled over methods from PBE and r²SCAN to hybrids and G₀W₀, it took 0.45 eV off the gap in the median, and up to 1.7. Here k is in the reciprocal axes of the conventional cell."], "on_the_method": {"caveats": ["Its layers, chains or molecules are all but unbound in this functional, so its volume probably depends on where the relaxation stopped."]}}, "run_times": {"this_calculation": ["BLYP single point (3 atoms, 108 k-points, spin-polarised): 11 s on 4 vCPUs (Intel Xeon).", "BLYP relaxation, 3 runs (3 atoms): from 44 s (243 k-points, 4 steps) to 2.6 min (108 k-points, 29 steps) on 4 vCPUs (Intel Xeon), summing to 5.2 min.", "BLYP single point with band energies, 3 runs (3 atoms, 50 k-points): from 7 s (bands at 26 k-points) to 19 s (bands at 53 k-points) on 4 vCPUs (Intel Xeon), summing to 40 s.", "Together these used 24 vCPU-minutes."]}}